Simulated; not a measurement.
{"material": "amorphous In₇₆Zn₂₄ oxide", "nominal_atomic_percent": {"In": 31.93, "O": 57.98, "Zn": 10.08}, "how_its_cells_were_made": "The learned potential PET-MAD-S 1.6 cooled 6 melts of about 100 atoms (starting temperature 3200 to 3700 K) at 70 to 80 K/ps, with its pressure corrected to DFT's, to 45% of their starting temperature, and then to 300 K in a few ps. VASP, in r²SCAN+rVV10 without spin, then relaxed each glass's atoms and volume at 0 K. Springs kept the hot anions from pairing. So fast a quench leaves more disorder than a real glass has, and the composition may really crystallise or unmix.", "cell": "Number 3 of 6. One cell's values scatter about the glass's.", "atoms_in_the_cell": {"In": 32, "O": 58, "Zn": 10}, "structure": {"method": "A learned potential's quench, last relaxed in r²SCAN+rVV10 by our DFT code.", "cubic_cell_side_angstrom": 10.879, "positions_angstrom": {"In": [[5.17, 7.29, 0.85], [0.58, 3.36, 6.8], [3.27, 8.69, 7.26], [6.9, 1.42, 8.62], [10.34, 9.95, 10.64], [6.03, 5.05, 3.41], [9.55, 10.51, 3.25], [3.38, 7.39, 3.68], [1.24, 2.02, 1.07], [8.49, 4.38, 8.28], [9.5, 9.07, 6.92], [1.16, 0.55, 5.05], [9.03, 4.56, 1.9], [0.49, 4.95, 10.36], [4.11, 0.94, 6.62], [6.14, 3.75, 0.45], [7.06, 0.2, 5.52], [5.5, 3.75, 6.14], [3.88, 1.95, 3.33], [0.58, 7.32, 1.83], [2.19, 10.1, 2.14], [8.39, 6.78, 10.38], [1.07, 4.24, 3.93], [7.97, 7.71, 3.06], [5.46, 5.72, 8.84], [6.31, 8.96, 8.31], [3.1, 4.83, 1.38], [4.38, 0.58, 10.46], [5.46, 9.84, 3.01], [7.28, 10.07, 0.45], [6.17, 7.13, 5.86], [1.68, 0.2, 8.65]], "O": [[4.71, 5.33, 10.78], [7.31, 5.83, 1.86], [0.44, 0.93, 10.27], [9.0, 0.23, 1.0], [2.64, 7.48, 5.65], [3.89, 8.76, 1.84], [4.83, 5.53, 5.16], [1.16, 4.42, 8.47], [5.34, 10.1, 6.73], [6.14, 1.86, 6.79], [7.41, 4.89, 10.01], [2.95, 0.17, 3.95], [5.04, 3.43, 2.25], [3.25, 9.7, 9.41], [8.62, 8.83, 10.22], [1.09, 9.01, 0.57], [5.67, 0.84, 3.99], [2.25, 3.58, 10.79], [7.64, 6.36, 4.58], [9.44, 4.04, 6.48], [3.03, 0.88, 1.13], [0.34, 2.47, 4.85], [9.82, 5.9, 8.97], [8.51, 1.27, 4.21], [2.41, 10.5, 6.65], [9.85, 4.66, 3.79], [1.88, 6.4, 0.26], [5.74, 0.27, 1.31], [7.68, 8.08, 7.06], [4.47, 6.11, 2.43], [1.88, 7.5, 8.3], [10.64, 9.92, 8.49], [8.23, 0.03, 7.3], [7.67, 9.63, 4.02], [1.55, 8.48, 3.35], [6.97, 3.52, 4.47], [10.37, 7.22, 6.19], [6.28, 7.47, 9.92], [2.26, 3.16, 2.62], [9.75, 8.49, 2.45], [5.59, 2.34, 9.95], [1.41, 5.0, 5.84], [10.58, 9.9, 5.21], [7.79, 2.88, 1.48], [10.46, 3.4, 0.76], [3.77, 2.6, 5.41], [4.06, 4.54, 7.75], [8.75, 2.31, 9.11], [6.23, 10.57, 9.56], [4.94, 7.43, 7.58], [9.97, 6.13, 0.82], [6.66, 8.51, 1.68], [6.77, 5.1, 7.27], [5.23, 8.23, 4.32], [3.36, 1.53, 8.62], [1.79, 5.87, 2.89], [0.55, 1.39, 7.27], [0.49, 0.5, 2.62]], "Zn": [[2.19, 8.07, 10.09], [9.05, 3.0, 4.8], [9.8, 0.92, 8.11], [0.82, 8.15, 5.09], [6.97, 2.02, 3.06], [3.14, 5.65, 6.37], [9.3, 5.77, 5.41], [0.55, 6.3, 7.65], [9.15, 2.03, 0.21], [2.98, 3.47, 8.98]]}}, "density": {"method": "The volume that VASP's r²SCAN+rVV10 gave after the learned potential's quench.", "known_error": "It was 4% from the measured density (root mean square) in 45 oxide glasses and dense films.", "g_per_cm3": 6.78}, "thermal_conductivity": {"method": "Calculated by the harmonic theory of Allen and Feldman, in r²SCAN+rVV10 without spin, by our plane-wave PAW DFT code. That relaxed the cell's atoms again at its volume, to 0.003 eV/Å, and found its force constants by perturbation theory, at 500 eV and Γ. They were interpolated to 4×4×4 wavevectors, with the long-ranged forces of the Born charges. A mode's diffusivity sums its couplings to the others by the heat flux, and we gave that sum's delta function a Gaussian's standard deviation of 0.98 meV, which is four spacings of the lower half of the modes. The modes have Bose–Einstein statistics, and the structure is frozen at every temperature. Anharmonicity, the long free paths of sound waves, any electrons' heat and a film's interfaces are left out.", "known_error": "It usually reads low, and it failed its check on films. For about 55 bulk oxide glasses at room temperature, it gave a median 0.8 of the measured value, and 0.65 to 1.1 for eight in ten. About a quarter of those were measured as diffusivities, which we multiplied by our own heat capacities. For 19 oxide and nitride films the median was 0.8 too, but that range was 0.5 to 1.6, and it predicted the changes between one laboratory's films no better than assuming none. In–Zn and In–Ga–Zn oxides read 0.45 to 0.75, and no oxide of Hf or Zr could be checked. Other temperatures are nearly unchecked, and the cold values can be much lower still, as Si₃N₄'s was at 100 K.", "cautions": ["Some of these results are doubtful; see the notes after them."], "at_300_k_w_per_m_k": 0.858, "along_x_y_and_z_at_300_k_w_per_m_k": [0.851, 0.849, 0.874], "by_temperature_w_per_m_k": {"100 K": 0.489, "150 K": 0.64, "200 K": 0.743, "250 K": 0.811, "300 K": 0.858, "400 K": 0.913, "500 K": 0.942, "600 K": 0.959}, "notes_on_the_results": {"cautions": ["In this cell, the Bragg reflections are near or over our limit for a glass, so there may be some crystalline order."]}}, "dielectric_response": {"method": "Perturbation theory in r²SCAN+rVV10 by our DFT code, on a shifted 2×2×2 mesh, with the ions' part from the harmonic modes at Γ. One soft mode can dominate that part in a cell.", "known_error": "These weren't themselves checked against measurements. In 356 oxide cells both constants were a median 2% above those of a method in VASP, whose static constant erred by about 25% against measured oxides. That one was 1.6 to 1.8 times too high for five of nine films with much La or Zr, and only 0.4 to 0.6 of the four highest measured constants, those of Nb₂O₅, SrTa₂O₆, LaLuO₃ and a bismuth borate.", "electronic_dielectric_constant": 4.57, "static_dielectric_constant": 17.0, "mean_born_charges_e": {"In": 3.24, "O": -2.17, "Zn": 2.2}}, "run_times": ["r²SCAN+rVV10 relaxation, perturbation theory with a field and Allen–Feldman sums in our DFT code (100 atoms): 611 s on 16 vCPUs (AMD EPYC)."]}